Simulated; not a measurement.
{"formula": "BaWO4", "space_group": "P2_1/m", "property": "phonon spectrum", "method": {"name": "harmonic phonons by finite displacements in r²SCAN", "program": "Our DFT code for the forces and phonopy 4.13 for the interpolation, with our own scripts for the force constants and sums", "known_error": "In our tests of r²SCAN, 11 of 136 crystals with a measured structure had an imaginary mode, and in 7 crystals whose lowest mode was at 20i to 73i cm⁻¹, VASP's lay within 9 cm⁻¹ of it."}, "notes": ["The force constants are from frozen waves at 8 distinct wavevectors, on a superlattice that is at least 8 Å across.", "The LO–TO splitting is from Born charges and ε∞ found by perturbation theory in our DFT code with r²SCAN.", "The zone's boundary is listed only where a wave doubles the cell.", "The dispersion's lines are in the reciprocal axes of the conventional cell, and run from Γ up to the wave that doubles the primitive cell. A point with * is interpolated, which is least sure for the lowest branches, and can make a real mode imaginary. At ζ = 0 the longitudinal modes have their shift for that direction. On a superlattice under 10 Å across, a low mode with * can be off by half or more, as one was in our test of HfVGe.", "A negative frequency is an imaginary one.", "Wavevectors q are in the reciprocal axes of the conventional cell.", "The values leave out spin–orbit coupling.", "The remaining notes are on the crystal's structure and ground state.", "The gap in r²SCAN is typically 20 to 30% too narrow, by our tests."], "caution": "Some of these results are doubtful; see the notes after them.", "structure": {"cell": {"a": 4.336, "b": 5.689, "c": 7.541, "beta": 105.26}, "sites": [["Ba", "2e", 0.3186, 0.25, 0.6908], ["W", "2e", 0.1696, 0.25, 0.1836], ["O", "2a", 0, 0, 0], ["O", "2e", 0.5718, 0.25, 0.167], ["O", "4f", 0.1888, 0.0237, 0.3563]], "relaxed_in": "r²SCAN", "starting_structure": "a calculated one from the Materials Project"}, "values": {"has_imaginary_modes": true, "most_imaginary_frequency_cm-1": -63, "most_imaginary_at": "Γ", "highest_frequency_cm-1": 931, "optical_frequencies_at_gamma_cm-1": [-63, 74, 82, 91, 93, 103, 127, 142, 170, 178, 186, 232, 232, 243, 243, 287, 303, 329, 337, 352, 357, 373, 384, 459, 465, 591, 657, 685, 730, 768, 768, 866, 904], "frequencies_at_zone_boundary_cm-1": {"q = (1/2, 0, 0)": [-45, 32, 52, 67, 70, 94, 98, 98, 108, 113, 141, 147, 153, 184, 201, 205, 221, 235, 247, 310, 314, 339, 364, 396, 408, 411, 452, 486, 588, 644, 707, 717, 801, 801, 912, 931], "q = (0, 0, 1/2)": [-41, 38, 49, 52, 55, 72, 96, 100, 110, 138, 139, 173, 175, 187, 228, 237, 242, 255, 291, 295, 310, 364, 366, 366, 369, 389, 481, 488, 595, 688, 726, 767, 772, 803, 868, 904], "q = (1/2, 0, 1/2)": [-17, 36, 64, 70, 74, 98, 99, 99, 104, 112, 141, 141, 146, 182, 196, 200, 204, 249, 252, 318, 318, 349, 370, 393, 403, 413, 465, 468, 587, 634, 711, 714, 781, 822, 913, 931], "q = (1/2, 1/2, 0)": [40, 40, 53, 53, 86, 86, 91, 91, 132, 132, 168, 168, 177, 177, 219, 219, 236, 236, 277, 277, 369, 369, 391, 391, 399, 399, 451, 451, 609, 609, 734, 734, 791, 791, 920, 920], "q = (1/2, 1/2, 1/2)": [48, 48, 67, 67, 72, 72, 99, 99, 127, 127, 162, 162, 175, 175, 212, 212, 238, 238, 280, 280, 368, 368, 389, 389, 404, 404, 445, 445, 609, 609, 735, 735, 793, 793, 920, 920], "q = (0, 1/2, 0)": [57, 57, 75, 75, 92, 92, 100, 100, 117, 117, 153, 153, 218, 218, 230, 230, 262, 262, 306, 306, 353, 353, 372, 372, 408, 408, 448, 448, 624, 624, 766, 766, 783, 783, 887, 887], "q = (0, 1/2, 1/2)": [64, 64, 74, 74, 90, 90, 103, 103, 127, 127, 157, 157, 214, 214, 240, 240, 256, 256, 301, 301, 351, 351, 375, 375, 409, 409, 438, 438, 610, 610, 764, 764, 783, 783, 887, 887]}, "dispersion_cm-1": {"(ζ, 0, 0)": {"ζ = 0": [-63, 0, 0, 0, 74, 82, 92, 93, 117, 127, 142, 170, 178, 186, 231, 233, 243, 243, 297, 303, 329, 342, 352, 373, 384, 409, 459, 474, 591, 660, 685, 730, 768, 862, 866, 904], "ζ = 1/4*": [-55, 31, 52, 62, 69, 82, 84, 98, 119, 122, 130, 160, 178, 182, 213, 213, 229, 247, 261, 315, 317, 342, 359, 387, 398, 406, 456, 482, 590, 651, 693, 726, 787, 822, 898, 917], "ζ = 1/2": [-45, 32, 52, 67, 70, 94, 98, 98, 108, 113, 141, 147, 153, 184, 201, 205, 221, 235, 247, 310, 314, 339, 364, 396, 408, 411, 452, 486, 588, 644, 707, 717, 801, 801, 912, 931]}, "(0, ζ, 0)": {"ζ = 0": [0, 0, 0, 39, 74, 82, 91, 93, 103, 132, 142, 170, 178, 210, 232, 239, 243, 287, 303, 329, 337, 349, 357, 373, 384, 400, 459, 465, 645, 657, 730, 768, 768, 813, 866, 904], "ζ = 1/4*": [36, 51, 63, 71, 80, 82, 97, 99, 109, 127, 140, 168, 184, 215, 229, 243, 246, 280, 304, 315, 347, 350, 370, 380, 380, 408, 453, 459, 633, 641, 750, 768, 768, 804, 876, 898], "ζ = 1/2": [57, 57, 75, 75, 92, 92, 100, 100, 117, 117, 153, 153, 218, 218, 230, 230, 262, 262, 306, 306, 353, 353, 372, 372, 408, 408, 448, 448, 624, 624, 766, 766, 783, 783, 887, 887]}, "(0, 0, ζ)": {"ζ = 0": [-63, 0, 0, 0, 74, 82, 93, 102, 123, 127, 142, 170, 178, 186, 231, 233, 243, 243, 300, 303, 329, 348, 352, 373, 384, 389, 459, 506, 591, 685, 730, 768, 768, 809, 866, 904], "ζ = 1/4*": [-53, 25, 26, 43, 69, 80, 83, 105, 116, 135, 140, 170, 177, 187, 230, 235, 241, 250, 296, 298, 319, 355, 358, 371, 379, 389, 467, 500, 593, 686, 728, 767, 770, 806, 867, 904], "ζ = 1/2": [-41, 38, 49, 52, 55, 72, 96, 100, 110, 138, 139, 173, 175, 187, 228, 237, 242, 255, 291, 295, 310, 364, 366, 366, 369, 389, 481, 488, 595, 688, 726, 767, 772, 803, 868, 904]}}, "density_of_states": {"bin_width_cm-1": 50, "percent_of_modes": [4, 15, 11, 8, 10, 6, 5, 11, 5, 4, 0, 1, 4, 1, 4, 5, 2, 2, 4], "percent_imaginary": 0.4}, "mean_frequency_cm-1": null, "zero_point_energy_meV_per_atom": null, "vibrational_entropy_J_per_K_mol_atoms": null, "isochoric_heat_capacity_J_per_K_mol_atoms": null}, "measured": ["Measured on BaWO4 (scheelite, tetragonal, I41/a): highest zone-centre phonon 924 cm⁻¹ (powder, Raman).", "Measured on BaWO4 (scheelite, I41/a): highest zone-centre phonon 926 cm⁻¹ (single crystal, 300 K, Raman scattering)."], "ground_state": {"method": "r²SCAN", "program": "our DFT code", "energy_above_hull_meV_per_atom": 85, "magnetic_order": "none"}, "notes_on_the_results": {"notes": ["There are imaginary modes at 4 of the 8 wavevectors that were calculated. The lowest calculated mode is 63i cm⁻¹ at Γ. It has 88% of its kinetic energy on O and 11% on Ba. O moves furthest. So the crystal would distort at 0 K, unless zero-point motion prevents it. Heat can make such a structure stable, which harmonic phonons can't show.", "The optical frequencies at Γ are without the shift of the longitudinal modes, which takes none above the highest.", "The sums over the modes don't count as values, since they need every mode to be real. With every imaginary mode, which is 0.4% of all, taken as a real one of the same size, the sums over the zone give a mean frequency of 341 cm⁻¹, a zero-point energy of 63.4 meV per atom, and at 298 K an entropy of 24.5 and a heat capacity of 19.3 J/(K·mol of atoms). The lowest gap in the spectrum runs from 417 to 437 cm⁻¹.", "The remaining notes are on the crystal's structure and ground state.", "The crystal lies 85 meV per atom above another structure of this formula, one from the Materials Project in space group I4_1/a."]}, "run_times": {"this_property": ["Our DFT code, r²SCAN single point, 25 runs (12 atoms, 96 k-points): 19 to 40 s each on 4 vCPUs (Intel Xeon), summing to 13 min.", "Our DFT code, r²SCAN single point, 72 runs (24 atoms, 48 k-points): 9 to 27 s each on 16 vCPUs (Intel Xeon), summing to 20 min.", "Our DFT code, r²SCAN DFPT permittivity and Born charges with their ground state (12 atoms, 90 k-points, further k-points of its own for the field's response): 15 s on 16 vCPUs (Intel Xeon).", "phonopy, phonon spectrum and thermal properties from given force constants (12 atoms): 7 s on 4 vCPUs (Intel Xeon).", "phonopy, phonon density of states from given force constants (12 atoms): 3 s on 4 vCPUs (Intel Xeon).", "phonopy, phonon dispersion from given force constants (12 atoms): 1 s on 4 vCPUs (Intel Xeon).", "Together these used 6.2 vCPU-hours."]}}